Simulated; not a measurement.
{"material": "amorphous W₅₅Mo₄₅", "nominal_atomic_percent": {"Mo": 45.0, "W": 55.0}, "how_its_cells_were_made": "The learned potential PET-MAD-S 1.6 cooled 6 melts of about 100 atoms (starting temperature 2700 to 3100 K) at 22 to 73 K/ps, with its pressure corrected to DFT's, to 45% of their starting temperature, and then to 300 K in a few ps. VASP, in r²SCAN at one k-point, without spin, then relaxed each glass's atoms and volume at 0 K. So fast a quench leaves more disorder than a real glass has, and the composition may really crystallise or unmix.", "cell": "Number 2 of 4. One cell's values scatter about the glass's.", "atoms_in_the_cell": {"Mo": 45, "W": 55}, "structure": {"method": "A learned potential's quench, relaxed in r²SCAN by VASP.", "cubic_cell_side_angstrom": 11.776, "positions_angstrom": {"Mo": [[2.67, 6.13, 10.49], [11.02, 9.03, 6.99], [7.76, 3.16, 3.75], [4.39, 0.77, 2.8], [3.67, 10.22, 1.34], [7.1, 5.38, 5.01], [9.01, 0.89, 2.38], [3.57, 3.42, 2.23], [5.16, 5.39, 9.29], [6.79, 2.59, 6.24], [4.25, 8.76, 5.77], [0.1, 2.64, 5.35], [6.1, 9.43, 8.17], [7.73, 11.48, 9.64], [9.44, 10.68, 5.0], [11.31, 7.35, 2.19], [6.49, 7.53, 3.53], [11.65, 0.47, 3.38], [5.03, 0.24, 5.37], [10.29, 9.99, 2.41], [6.29, 0.02, 1.12], [5.57, 0.54, 8.09], [4.24, 2.62, 6.98], [7.79, 10.04, 2.85], [10.99, 2.25, 7.97], [4.85, 5.35, 6.25], [7.51, 4.24, 10.66], [0.14, 6.13, 10.99], [6.43, 5.2, 2.13], [1.85, 8.09, 0.38], [9.43, 1.4, 5.5], [1.18, 8.82, 9.62], [1.88, 0.93, 1.63], [5.89, 2.26, 10.18], [5.22, 10.92, 10.64], [0.78, 4.18, 9.28], [0.06, 9.16, 4.42], [3.59, 10.0, 8.62], [6.51, 6.62, 11.77], [5.04, 9.91, 3.33], [10.31, 10.05, 9.68], [2.34, 8.13, 3.36], [3.41, 0.81, 9.23], [7.87, 8.86, 10.53], [4.54, 4.5, 0.07]], "W": [[8.54, 7.86, 1.57], [4.25, 7.27, 1.46], [9.43, 6.48, 6.67], [6.2, 9.17, 0.87], [1.16, 1.6, 10.41], [6.79, 9.65, 5.3], [2.36, 10.79, 11.05], [1.76, 9.17, 6.6], [5.15, 3.12, 4.24], [0.73, 6.81, 8.16], [7.46, 6.8, 9.15], [1.06, 3.22, 2.91], [9.81, 4.95, 8.8], [2.5, 4.15, 5.01], [8.41, 2.24, 8.54], [1.04, 9.98, 1.95], [4.34, 8.36, 10.64], [10.31, 0.82, 10.17], [1.74, 2.32, 7.47], [2.8, 4.95, 7.73], [8.18, 1.66, 11.53], [9.21, 8.06, 4.54], [0.84, 11.38, 8.57], [0.16, 4.8, 6.73], [11.65, 5.87, 4.34], [9.36, 3.92, 6.06], [1.97, 5.79, 1.82], [3.62, 7.47, 8.05], [6.25, 2.59, 1.46], [2.18, 6.68, 5.61], [2.98, 11.67, 6.72], [1.62, 3.66, 0.14], [10.12, 7.56, 9.25], [6.99, 0.58, 3.89], [3.39, 3.36, 9.77], [8.52, 9.15, 7.48], [9.95, 11.56, 7.64], [7.5, 11.73, 6.74], [11.63, 11.19, 0.05], [7.2, 4.63, 7.78], [3.88, 1.47, 0.11], [10.26, 3.13, 3.42], [11.08, 1.94, 1.01], [9.13, 5.74, 3.27], [2.53, 1.59, 4.59], [10.44, 3.43, 10.78], [9.29, 6.12, 11.51], [2.47, 10.76, 4.14], [11.21, 4.79, 1.49], [4.35, 6.0, 3.78], [6.66, 7.3, 6.62], [10.74, 8.56, 0.01], [0.34, 11.7, 5.92], [8.78, 10.7, 0.31], [8.72, 3.75, 1.27]]}}, "density": {"method": "The volume that VASP's r²SCAN gave after the learned potential's quench.", "known_error": "Against 31 measured amorphous metals it was 3% high on average, and its root-mean-square error in a change was 9%.", "g_per_cm3": 14.7}, "resistivity": {"method": "Calculated by the Kubo–Greenwood formula, in r²SCAN without spin, by our plane-wave PAW DFT code, at 500 eV on a shifted 3×3×3 mesh. The formula's delta function is broadened to a half-width of 0.1 eV at 1/e of its height. The conductivity is averaged over the axes. The structure is VASP's relaxed one, with no thermal motion, so the temperature enters only by the Fermi function. Spin–orbit coupling, localisation beyond the cell, and a real sample's impurities, voids and surfaces are left out.", "known_error": "It narrowly missed our bar on 93 measured amorphous metals with under 40% of Mn, Fe and Co. It was about 10% low on average, and the root-mean-square error of the logarithm was 26% (32% among films), against 53% for one constant. By a split made afterwards, the 71 that are based on transition metals give 21% against 28%, with 83% of clearly different pairs in the right order, where our bar is 85%. All ten that measure over 300 µΩ cm came out at 0.4 to 0.7 of that. Only one of the 93 held nitrogen, and none was a boride or phosphide of an early transition metal.", "cautions": ["Some of these results are doubtful; see the notes after them."], "at_300_k_microohm_cm": 103.0, "at_other_broadenings_microohm_cm": {"0.05 eV": 102.0, "0.2 eV": 107.0, "0.4 eV": 106.0}, "notes_on_the_results": {"cautions": ["In this cell, Bragg reflections are stronger than in most of our glasses, and such partial order can lower the resistivity.", "Among the checked alloys that were calculated at 100 to 200 µΩ cm, one constant did as well as this method (22%), so a small difference from another such alloy may not be real."]}}, "density_of_states": {"method": "Our sums over the same levels, in r²SCAN without spin, by our plane-wave PAW DFT code, each broadened by exp(−x²/s²) with s = 0.15 eV, and counting both spins.", "known_error": "It wasn't checked against measurements. A measured Sommerfeld coefficient is larger than the bare one, by the electrons' coupling to vibrations and spins.", "at_the_fermi_level_per_ev_and_atom": 0.74}, "run_times": ["r²SCAN ground state and Kubo–Greenwood sums in our DFT code (100 atoms): 301 s on 16 vCPUs (AMD EPYC)."]}